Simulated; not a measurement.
{"formula": "CaPdPtGa5", "space_group": "Imm2", "property": "relaxed structure and formation energy", "method": {"name": "r²SCAN", "program": "dft", "known_error": "On alloys and other crystals with few anions or none in our tests, it missed measured formation enthalpies by 0.05 eV per atom and volumes by 1.5% on average. Its competing phases and elements may have used any of our builds. Put on one zero, their energies agreed within 0.13 meV per atom in nine of ten, but about one magnetic run in fifty ended in another state."}, "notes": ["A learned potential took the relaxation's first steps, and DFT finished it. No distortion of lower symmetry was looked for, except any that an order of spins or orbitals brings, so the crystal may be unstable against one.", "The values with spin–orbit coupling rest on a further run, with no atom moved. All the others leave it out.", "The hull is built from a list of measured and predicted phases of these elements, in the same method. Most of those were relaxed by a learned potential and then loosely by DFT, which in a few left the potential's cell as it was.", "In our tests the cohesive energies of 22 transition metals missed by 0.4 eV per atom on average, and a compound carries its elements' errors in proportion.", "The states at the Fermi level are averaged over about 0.1 eV.", "A label such as Ga1 counts that element's sites, in the structure's order.", "The formation energy is relative to fcc Ca, fcc Pd (ferromagnetic in r²SCAN, unlike the real metal; the moments lower that metal by about 10 meV per Pd atom), fcc Pt and α-Ga.", "Our list of phases has no other structure of this formula, so none was compared."], "structure": {"cell": {"a": 3.989, "b": 7.307, "c": 9.935}, "sites": [["Ca", "2a", 0, 0, 0], ["Pd", "2b", 0, 0.5, 0.2415], ["Pt", "2b", 0, 0.5, 0.7536], ["Ga", "2b", 0, 0.5, 0.999], ["Ga", "4d", 0, 0.1938, 0.6394], ["Ga", "4d", 0, 0.1947, 0.3525]], "relaxed_in": "r²SCAN", "before_relaxation": {"source": "a calculated one from the Open Quantum Materials Database", "space_group": "Imm2", "cell": {"a": 3.985, "b": 7.493, "c": 9.961}, "sites": [["Ca", "2a", 0, 0, 0], ["Pd", "2b", 0, 0.5, 0.2453], ["Pt", "2b", 0, 0.5, 0.7504], ["Ga", "2b", 0, 0.5, 0.9993], ["Ga", "4d", 0, 0.1944, 0.6403], ["Ga", "4d", 0, 0.1953, 0.3524]]}}, "values": {"formation_energy_eV_per_atom": -0.6, "energy_above_hull_meV_per_atom": 58, "cohesive_energy_eV_per_atom": 3.86, "band_gap_eV": 0.0, "states_at_fermi_level_per_eV_per_atom": 0.25, "unenhanced_sommerfeld_coefficient_mJ_per_K2_per_mol_of_atoms": 0.6, "density_g_per_cm3": 7.92, "volume_Å3_per_atom": 18.1, "magnetic_order": "none", "formation_energy_with_spin_orbit_eV_per_atom": -0.594, "band_gap_with_spin_orbit_eV": 0.0, "states_at_fermi_level_with_spin_orbit_per_eV_per_atom": 0.26, "dimensions_of_bonding": 3, "is_polar": true, "nearest_neighbours_Å": {"Pd–Ga": 2.41, "Pt–Ga": 2.44, "Ca–Pt": 3.21}, "neighbours": {"Ca": "2 Pt at 3.21 Å, 2 Pd at 3.25 Å and 10 Ga (4 at 3.30, 4 at 3.33 and 2 at 3.65 Å)", "Pd": "7 Ga (1 at 2.41, 2 at 2.49 and 4 at 2.65 Å) and 2 Ca at 3.25 Å", "Pt": "7 Ga (1 at 2.44, 2 at 2.51 and 4 at 2.64 Å) and 2 Ca at 3.21 Å", "Ga1": "1 Pd at 2.41 Å, 1 Pt at 2.44 Å (Pd–Ga–Pt 180°), 8 Ga (4 at 2.82 and 4 at 2.85 Å) and 2 Ca at 3.65 Å", "Ga2": "1 Pt at 2.51 Å, 2 Pd at 2.65 Å, 6 Ga at 2.82 to 3.02 Å and 2 Ca at 3.30 Å", "Ga3": "1 Pd at 2.49 Å, 2 Pt at 2.64 Å, 6 Ga (4 at 2.85 and 2 at 3.02 Å) and 2 Ca at 3.33 Å"}, "shortest_distances_of_other_pairs_Å": {"Ca–Ca": 3.99, "Pd–Pd": 3.99, "Pt–Pt": 3.99}, "lowest_mixture_of_other_formulas": [{"formula": "Ca2Pt3Ga9", "space_group": "Cmcm", "share_of_atoms": 0.583, "formation_energy_eV_per_atom": -0.697, "structure_is_by_analogy": true}, {"formula": "Ca2Pd3Ga9", "space_group": "C2/c", "share_of_atoms": 0.292, "formation_energy_eV_per_atom": -0.581, "structure_is_from": "Alexandria"}, {"formula": "PdGa", "space_group": "P2_13", "share_of_atoms": 0.125, "formation_energy_eV_per_atom": -0.656, "structure_is_from": "the Materials Project"}], "energy_above_that_mixture_meV_per_atom": 58}, "notes_on_the_results": {"notes": ["No moments survive from a start with parallel spins."]}, "run_times": {"relaxation_and_ground_state": ["The learned potential PET-MAD, first guess at the structure, which DFT may not use (8 atoms): 13 s on 4 vCPUs (AMD EPYC).", "r²SCAN single point, 4 runs (8 atoms): from 13 s (72 k-points, spin-polarised) to 32 s (640 k-points) on 4 vCPUs (AMD EPYC), summing to 81 s.", "r²SCAN relaxation, 2 runs (8 atoms): 12 s (288 k-points, 7 steps) and 17 s (640 k-points, 4 steps) on 16 vCPUs (AMD EPYC).", "r²SCAN single point with band energies (8 atoms, 288 k-points, bands at 286 k-points): 15 s on 16 vCPUs (AMD EPYC).", "r²SCAN single point with density of states (8 atoms, 135 k-points, 1,080-point k-mesh for the density of states): 28 s on 4 vCPUs (AMD EPYC).", "r²SCAN+SOC single point with density of states (8 atoms, 135 k-points, 1,080-point k-mesh for the density of states): 40 s on 16 vCPUs (AMD EPYC).", "Together these used 31 vCPU-minutes."]}}